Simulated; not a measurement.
{"formula": "C16H22N8NiO10", "space_group": "P-1", "property": "relaxed structure and formation energy", "method": {"name": "r²SCAN+rVV10", "program": "dft", "known_error": "On molecular and organic crystals with hydrogen in our tests, none with a Hubbard U, it put 14 formation energies 0.1 eV per atom below their measured enthalpies, and made volumes 5% too small, on average. Its competing phases and elements may have used any of our builds. Put on one zero, their energies agreed within 0.13 meV per atom in nine of ten, but about one magnetic run in fifty ended in another state."}, "notes": ["The hull is built from a list of measured and predicted phases of these elements, in the same method. Most of those were relaxed by a learned potential and then loosely by DFT, which in a few left the potential's cell as it was.", "In our tests the cohesive energies of 22 transition metals missed by 0.4 eV per atom on average, and a compound carries its elements' errors in proportion.", "The formation energy leaves out zero-point energy, which matters with so much hydrogen.", "The cohesive energy is relative to free atoms, and not to free molecules.", "An organic compound can lie far above the hull and still keep, since its bonds change only over high barriers.", "The groups are judged by their atoms' distances, and leave out bonds to metals.", "A label such as C1 counts that element's sites, in the structure's order.", "The formation energy is relative to ferromagnetic fcc Ni, graphite, O₂ molecules, N₂ molecules and H₂ molecules.", "Our list of phases has no other structure of this formula, so none was compared.", "Without a U, the gap in r²SCAN+rVV10 of a compound with moments on an open d shell can be several times too narrow.", "r²SCAN+rVV10 can choose the wrong magnetic order, or give one to a crystal that really has none."], "caution": "Some of these results are doubtful; see the notes after them.", "structure": {"cell": {"a": 7.38, "b": 7.385, "c": 10.656, "alpha": 95.58, "beta": 95.19, "gamma": 116.16}, "sites": [["Ni", "1a", 0, 0, 0], ["C", "2i", 0.019, 0.7193, 0.4006], ["C", "2i", 0.1021, 0.8475, 0.7531], ["C", "2i", 0.1098, 0.684, 0.2991], ["C", "2i", 0.1231, 0.7601, 0.5236], ["C", "2i", 0.3017, 0.6891, 0.3195], ["C", "2i", 0.3127, 0.7618, 0.5468], ["C", "2i", 0.3998, 0.6563, 0.2085], ["C", "2i", 0.4009, 0.7258, 0.4439], ["O", "2i", 0.1756, 0.2744, 0.9463], ["O", "2i", 0.2516, 0.9541, 0.0301], ["O", "2i", 0.3039, 0.6326, 0.0977], ["O", "2i", 0.4195, 0.7117, 0.8614], ["O", "2i", 0.4307, 0.346, 0.7709], ["N", "2i", 0.0382, 0.1304, 0.1881], ["N", "2i", 0.0316, 0.7989, 0.6279], ["N", "2i", 0.1562, 0.2096, 0.3895], ["N", "2i", 0.1961, 0.1671, 0.2791], ["H", "2i", 0.0306, 0.6537, 0.2029], ["H", "2i", 0.1298, 0.2848, 0.6158], ["H", "2i", 0.2267, 0.3996, 0.0084], ["H", "2i", 0.2442, 0.8583, 0.7982], ["H", "2i", 0.2426, 0.8332, 0.065], ["H", "2i", 0.278, 0.2943, 0.8884], ["H", "2i", 0.369, 0.0747, 0.0817], ["H", "2i", 0.3916, 0.7904, 0.6429], ["H", "2i", 0.3816, 0.6774, 0.9447], ["H", "2i", 0.4388, 0.5984, 0.8211], ["H", "2i", 0.4516, 0.2729, 0.5398]], "relaxed_in": "r²SCAN+rVV10", "before_relaxation": {"source": "a measured one from the Crystallography Open Database", "space_group": "P-1", "cell": {"a": 7.383, "b": 7.582, "c": 10.712, "alpha": 96.9, "beta": 94.62, "gamma": 116}, "sites": [["Ni", "1a", 0, 0, 0], ["C", "2i", 0.0217, 0.7186, 0.4003], ["C", "2i", 0.104, 0.8495, 0.7499], ["C", "2i", 0.1118, 0.6848, 0.2987], ["C", "2i", 0.1252, 0.7589, 0.5209], ["C", "2i", 0.3015, 0.6919, 0.3169], ["C", "2i", 0.3126, 0.7623, 0.542], ["C", "2i", 0.3998, 0.6614, 0.2043], ["C", "2i", 0.3999, 0.7285, 0.439], ["O", "2i", 0.1797, 0.2685, 0.9539], ["O", "2i", 0.2492, 0.9549, 0.0326], ["O", "2i", 0.303, 0.6354, 0.0958], ["O", "2i", 0.4152, 0.7098, 0.8574], ["O", "2i", 0.4311, 0.3363, 0.776], ["N", "2i", 0.0324, 0.1275, 0.19], ["N", "2i", 0.0344, 0.798, 0.6267], ["N", "2i", 0.153, 0.2133, 0.3898], ["N", "2i", 0.1909, 0.1679, 0.2792], ["H", "2i", 0.0433, 0.6566, 0.2165], ["H", "2i", 0.1064, 0.2857, 0.6123], ["H", "2i", 0.216, 0.371, 0.002], ["H", "2i", 0.2299, 0.8666, 0.7875], ["H", "2i", 0.241, 0.862, 0.059], ["H", "2i", 0.262, 0.288, 0.908], ["H", "2i", 0.347, 0.048, 0.074], ["H", "2i", 0.3792, 0.7871, 0.6243], ["H", "2i", 0.382, 0.679, 0.928], ["H", "2i", 0.431, 0.628, 0.825], ["H", "2i", 0.4732, 0.2696, 0.5481]]}}, "values": {"formation_energy_eV_per_atom": -0.42, "energy_above_hull_meV_per_atom": 211, "cohesive_energy_eV_per_atom": 4.75, "band_gap_eV": 2.8, "gap_is_direct": false, "least_direct_gap_eV": 2.83, "density_g_per_cm3": 1.76, "volume_Å3_per_atom": 9.0, "magnetic_order": "ferromagnetic", "kind_of_order_is_decided_in_this_method": false, "net_moment_μB_per_formula_unit": 2.0, "covalent_groups_of_non_metals_per_formula_unit": {"C8H5N4O2": 2, "H2O": 6}, "dimensions_of_bonding": 0, "is_polar": false, "nearest_neighbours_Å": {"O–H": 0.98, "C–H": 1.08, "C–O": 1.26, "N–N": 1.28, "C–N": 1.32, "C–C": 1.38, "Ni–O": 2.03}, "neighbours": {"Ni": "4 O (2 at 2.03 and 2 at 2.04 Å) and 2 N at 2.08 Å [NiO₄N₂ octahedron]", "C1, C3, C6 and C8": "1 H at 1.08 Å and 2 C at 1.38 to 1.40 Å (C–C–C 119 to 121°)", "C2": "1 H at 1.08 Å and 2 N at 1.32 and 1.34 Å (N–C–N 108°)", "C4": "2 C at 1.39 Å and 1 N at 1.42 Å", "C5": "3 C (2 at 1.40 and 1 at 1.50 Å)", "C7": "2 O at 1.26 and 1.27 Å (124° apart) and 1 C at 1.50 Å", "O1 and O2": "2 H at 0.98 to 0.99 Å (107 to 108° apart) and 1 Ni at 2.03 to 2.04 Å", "O3 and O5": "1 C at 1.26 to 1.27 Å", "O4": "2 H at 0.98 Å (106° apart)", "N1": "1 C at 1.32 Å, 1 N at 1.36 Å (C–N–N 107°) and 1 Ni at 2.08 Å", "N2": "2 C at 1.34 and 1.42 Å and 1 N at 1.35 Å", "N3 and N4": "2 N at 1.28 to 1.36 Å (107 to 110° apart)", "H1, H2, H4, H8 and H11": "1 C at 1.08 Å", "H3, H6 and H7": "1 O at 0.98 to 0.99 Å, facing 1 O at 1.66 to 1.72 Å (O–H···O 168 to 171°)", "H5, H9 and H10": "1 O at 0.98 Å, facing 1 O at 1.78 to 1.86 Å (O–H···O 159 to 175°)"}, "lowest_mixture_of_other_formulas": [{"formula": "NH4CH2O2N", "space_group": "Ibam", "share_of_atoms": 0.675, "formation_energy_eV_per_atom": -0.731, "structure_is_from": "the Materials Project"}, {"formula": "C", "share_of_atoms": 0.193}, {"formula": "NiCO3", "space_group": "R-3c", "share_of_atoms": 0.088, "formation_energy_eV_per_atom": -1.456, "structure_is_from": "the Materials Project"}, {"formula": "C3H6N6", "space_group": "P2_1/c", "share_of_atoms": 0.044, "formation_energy_eV_per_atom": -0.23}], "energy_above_that_mixture_meV_per_atom": 211}, "measured": ["Measured at an unlisted temperature: a = 7.383 Å, b = 7.582 Å, c = 10.712 Å, α = 96.90°, β = 94.62° and γ = 116.00° (Zhang and Du, Acta Crystallographica E, 2007; COD 2216230). The relaxed volume is 3.0% smaller. In the measured cell, the relaxed fractional coordinates put every atom but H within 0.11 Å of its measured place, and every H within 0.26 Å. A measured place of H is often rough, above all where it was found with X-rays, which hardly see H and put it too near the atom that it is bonded to."], "notes_on_the_results": {"notes": ["DFT reaches this structure both by itself and after a learned potential has taken the relaxation's first steps. No distortion of lower symmetry was looked for, except any that an order of spins or orbitals brings, so the crystal may be unstable against one.", "Another state ties with parallel spins, which are shown by convention.", "The strongest bonds, judged by their lengths, form separate NiC₁₆O₈N₈H₁₈ and H₂O groups, and the shortest contact between those is O–H at 1.66 Å. Between atoms other than H it is O–O at 2.64 Å.", "The magnetic order is undecided, since the lowest states are too close to rank with confidence. The spins lie 7.4 Å or more apart and hardly couple, so they would be paramagnetic at all but the lowest temperatures.", "The band gap is indirect, from the zone-boundary point k = (0.5, 0, −0.5) to the zone-boundary point k = (0, 0.5, −0.5). Both edges of the gap belong to the minority spin. The least direct gap within one spin lies at the zone-boundary point k = (0, 0.5, −0.5). Here k is in the reciprocal axes of the conventional cell."]}, "run_times": {"relaxation_and_ground_state": ["The learned potential PET-OMat, first guess at the structure, which DFT may not use (57 atoms): 29 s on 4 vCPUs (Intel Xeon).", "r²SCAN+rVV10 single point, 19 runs: from 6 s (57 atoms, 18 k-points, spin-polarised, light settings) to 84 s (57 atoms, 90 k-points, spin-polarised) on 16 vCPUs, summing to 4.9 min.", "r²SCAN+rVV10 relaxation, 6 runs (spin-polarised): from 10 s (57 atoms, 18 k-points, 2 steps) to 60 s (57 atoms, 90 k-points, 2 steps) on 16 vCPUs, summing to 4.1 min.", "r²SCAN+rVV10 single point with band energies, 2 runs (57 atoms, 90 k-points, spin-polarised): 55 s (bands at 87 k-points) and 69 s (bands at 46 k-points) on 16 vCPUs.", "Together these used 3.0 vCPU-hours."]}}